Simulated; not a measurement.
{"formula": "Ba10N5ClF4", "space_group": "R-3m", "property": "spin–orbit splittings at the band edges", "method": {"name": "r²SCAN with spin–orbit coupling", "program": "dft", "known_error": "In our tests on 11 semiconductors with no atom heavier than tellurium, r²SCAN's split-off energies were typically 5% under the measured ones (in Carrier and Wei, arXiv:cond-mat/0403409), while its gaps are usually too narrow, and its spin splittings have had only one test against measurement (Sakano et al., arXiv:1205.3005)."}, "notes": ["The bands, and so the gap, were made self-consistent with spin–orbit coupling, with no atom moved.", "The crystal has an inversion, which with time reversal keeps every level twofold, so no band's spins are split.", "Coordinates of k are in the reciprocal axes of the conventional cell.", "The remaining notes are on the crystal's structure and ground state.", "The gap in r²SCAN is typically 20 to 30% too narrow, by our tests."], "values": {"r²SCAN_gap_without_the_coupling_eV": 1.19, "r²SCAN_gap_with_the_coupling_eV": 1.17, "valence_top_at": "zone-boundary point k = (0, 0.5, 1)", "conduction_bottom_at": "zone-boundary point k = (0, 0.5, 1)", "valence_spin_splitting_meV": 0, "valence_spin_splitting_coefficient_α_eV_Å": 0, "conduction_spin_splitting_meV": 0, "conduction_spin_splitting_coefficient_α_eV_Å": 0}, "structure": {"cell": {"a": 4.016, "c": 102.478}, "sites": [["Ba", "6c", 0, 0, 0.0498], ["Ba", "6c", 0, 0, 0.1435], ["Ba", "6c", 0, 0, 0.2543], ["Ba", "6c", 0, 0, 0.348], ["Ba", "6c", 0, 0, 0.4476], ["N", "3a", 0, 0, 0], ["N", "6c", 0, 0, 0.2044], ["N", "6c", 0, 0, 0.3978], ["Cl", "3b", 0, 0, 0.5], ["F", "6c", 0, 0, 0.0967], ["F", "6c", 0, 0, 0.3011]], "relaxed_in": "r²SCAN", "starting_structure": "a guess, made by putting other elements into another crystal's structure, and relaxing or resizing it with learned potentials"}, "ground_state": {"method": "r²SCAN", "program": "dft", "energy_above_hull_meV_per_atom": 1, "magnetic_order": "none"}, "notes_on_the_results": {"notes": ["Without the coupling, the conduction edge at the zone-boundary point k = (0, 0.5, 1) has three levels within 282 meV. With it, the second pair of levels there lies 185 meV higher than the first, and the third 282 meV higher. The closest fit to one threefold level has a split-off energy of under 1 meV. That doesn't count as a value, since unrelated levels can fit so small an energy by chance.", "Without the coupling, the valence edge isn't a threefold level that lies clear of the other bands, so it gets no split-off energy."]}, "run_times": {"this_property": ["r²SCAN+SOC single point with band energies (20 atoms, 49 k-points, with a search for the band edges over many further k-points): 12 s on 16 vCPUs (AMD EPYC)."]}}